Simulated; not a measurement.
{"formula": "YFeNi4", "space_group": "Cmmm", "property": "optical response and colour of a metal", "method": {"name": "r²SCAN", "program": "dft", "known_error": "In our tests on 21 metals, its reflectance near 633 nm missed the measured one by 4 percentage points in the median, but by 19 to 28 in copper, TiN and AuAl₂, and in an earlier test by 38 in VN."}, "notes": ["The spectrum is that of independent particles, without local fields or spin–orbit coupling. The free electrons' damping isn't calculated, but taken as 0.1 eV. The transitions between bands are smeared by 0.1 eV, and their lifetimes, which would smooth peaks and dips, are left out.", "A reflectance is a flat surface's at normal incidence, and the colour is that of its mirror reflection in daylight. They and ε are means over polarisations. The film is free-standing and has that mean ε, and the sunlight is AM1.5G. The sphere is far smaller than the wavelength, and a value for a range is a mean over photon energy.", "These are the figures of the magnetic order that is given, and can change much with that order. The plasma energy and colour can be far off if the moments are false.", "The lowest plasmon is taken as the first energy at which ε₁ rises through zero with an ε₂ under 2, or under 5 if that zero is sharp. The strongest peak of energy loss can lie far higher. Over 8 eV ε₁ often grazes zero, so the plasmon can be many eV wide, and another zero could have counted. Its energy hasn't been tested against measurement.", "The remaining notes are on the crystal's structure and ground state.", "r²SCAN can give a metal moments that are too large, or that the real one lacks, and can choose the wrong order."], "caution": "The crystal's structure or ground state is in some doubt; see the notes after the results.", "structure": {"cell": {"a": 4.983, "b": 8.292, "c": 3.956}, "sites": [["Y", "2a", 0, 0, 0], ["Fe", "2c", 0.5, 0, 0.5], ["Ni", "4f", 0.25, 0.25, 0.5], ["Ni", "4i", 0, 0.3352, 0]], "relaxed_in": "r²SCAN", "starting_structure": "a guess, made by putting other elements into another crystal's structure, and relaxing or resizing it with learned potentials"}, "values": {"unscreened_plasma_energy_of_free_electrons_eV": 4.26, "least_unscreened_plasma_energy_over_polarisations_eV": 4.18, "polarisation_of_plasmon_and_onset": "none, as they are those of the mean ε", "lowest_plasmon_eV": 13.56, "interband_onset_eV": null, "reflectance_percent": {"450 nm": 59, "550 nm": 57, "633 nm": 61, "650 nm": 62}, "permittivity_at_633_nm": {"ε1": -6.1, "ε2": 21}, "interband_ε2": {"0.5 eV": 61, "0.75 eV": 61, "1 eV": 52, "1.25 eV": 37, "1.5 eV": 31, "2 eV": 20, "3 eV": 13, "5 eV": 6.0}, "plasmonic_quality_−ε1/ε2_at_633_nm": 0.3, "colour_CIELAB": {"L*": 81, "a*": 1, "b*": 0, "C*": 1}, "sunlight_absorbed_by_an_opaque_piece_percent": 36, "daylight_through_a_10_nm_film_percent": 22, "width_of_hyperbolic_range_eV": 0.0, "absorption_of_a_small_sphere_in_water_um2_per_um3": {"400 to 700 nm": 15, "700 to 1350 nm": 4.1}, "mean_interband_ε2_from_800_to_2500_nm": 49}, "ground_state": {"method": "r²SCAN", "program": "dft", "energy_above_hull_meV_per_atom": 0, "magnetic_order": "ferromagnetic"}, "notes_on_the_results": {"notes": ["The free electrons' plasma energy is 4.26 eV (4.2 along a, 4.2 along b and 4.3 along c). The mean ε₁ first rises through zero at 8.77 eV, but with an ε₂ of 2.0 that is too damped to count as a plasmon. With such a loss a zero counts only if its width is under a fifth of its energy, and this one's width is 4.56 eV. The lowest zero that is sharp, or has little loss, is the plasmon at 13.56 eV.", "Up to 8 eV, the mean ε₂ of the transitions between bands has a local peak of 66 at 0.6 eV. It is already over 1 at 0.3 eV, the lowest energy that is looked at, so no onset is given. A clear window, in which it stays under 1 just above the plasmon, is looked for only where the plasmon lies under 5 eV.", "At 633 nm, depending on the polarisation, it reflects 60% along a, 57% along b and 66% along c, a contrast of 9 points.", "The absorption of a small sphere of it in water has no strong, clear peak between 0.5 and 5 eV, but rises to 84 μm² per μm³ by 5 eV. The sphere's plasmon needs ε₁ near −3.5 and a small ε₂.", "From 0.60 eV to 1.10 eV, ε₁ is negative for one polarisation and positive for another, and that is the widest of several such stretches. But to count as hyperbolic it has to be larger in size than ε₂ in both, and no such range is 0.05 eV wide. Within that stretch it comes nearest at 0.92 eV, where ε is −3.7 + 49i along a, 13 + 50i along b and −30 + 71i along c.", "The remaining notes are on the crystal's structure and ground state.", "Learned potentials relaxed some other structures of this formula and put them higher, and DFT didn't calculate them, so one may still be lower."]}, "run_times": {"this_property": ["r²SCAN single point with independent-particle optics (6 atoms, 1,100 k-points, 275-point k-mesh for the optics, 110 bands, k·p interpolation between the k-points, spin-polarised): 2.4 min on 4 vCPUs (AMD EPYC)."]}}